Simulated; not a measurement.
{"formula": "PdCu3", "space_group": "Pm-3m", "property": "surface energy and work function", "of": {"face": "(1 1 0)", "terminations": ["PdCu, with 2 Cu at 1.30 Å beneath it as cut", "2 Cu, with PdCu at 1.30 Å beneath it as cut"]}, "method": {"name": "r²SCAN on a slab", "program": "dft", "known_error": "In our r²SCAN tests, work functions were 0.2 eV too low on average and up to 0.7 (37 faces of 16 crystals), and five elements' mean surface energies within 21% of measurement; compounds' are untested."}, "notes": ["The surface stress is rough: in our test on one face of a metal, it went from 0.8 to 1.9 N/m with the mesh and the thickness.", "The cut breaks 31.5 Cu–Cu (2.60 Å) and 31.5 Pd–Cu (2.60 Å) bonds per nm², for the two new faces together.", "The slab's two sides differ, so its energy and stress are their means, and any pair of numbers is in the order of the terminations.", "The slab is bare and stoichiometric. A learned potential (PET-OMat) chose its cut and starting positions, from which r²SCAN relaxed it, with its middle held. A reconstruction may have been missed, and no other thickness was tried."], "structure": {"cell": {"a": 3.673}, "sites": [["Pd", "1a", 0, 0, 0], ["Cu", "3c", 0, 0.5, 0.5]], "relaxed_in": "r²SCAN", "starting_structure": "a measured one from the Crystallography Open Database", "slab": {"atoms": 24, "thickness_A": 15.6, "surface_cell": {"a": 3.67, "b": 5.19, "gamma": 90.0}}}, "values": {"mean_surface_energy_J_per_m2": 1.78, "work_function_eV": [4.37, 4.59], "mean_tensile_surface_stress_averaged_over_directions_N_per_m": 1.4, "outer_atoms_move_out_from_slab_middle_A": [{"Pd": -0.03, "Cu": -0.13}, {"Cu": -0.13}]}, "ground_state": {"method": "r²SCAN", "program": "dft", "energy_above_hull_meV_per_atom": 0, "magnetic_order": "none"}, "notes_on_the_results": {"notes": ["Another cut of this face gives 1.81 J/m²."]}, "run_times": {"this_property": ["The learned potential PET-OMat, first guess at the structure, which DFT may not use (4 atoms): 10 s on 4 vCPUs (AMD EPYC).", "The learned potential PET-OMat, screening and relaxations of candidate slabs, 3 runs (at most 112 atoms): from 25 s (1 face) to 88 s (8 faces) on 16 vCPUs (AMD EPYC), summing to 2.7 min.", "r²SCAN relaxation in a fixed cell, 4 runs (cell with vacuum, 4 steps): from 51 s (16 atoms, 100 k-points) to 5.4 min (48 atoms, 35 k-points) on 16 vCPUs, summing to 10 min.", "r²SCAN single point, 3 runs (cell with vacuum): from 20 s (28 atoms, 121 k-points) to 2.2 min (48 atoms, 88 k-points) on 16 vCPUs (AMD EPYC), summing to 3.5 min.", "r²SCAN single point, 5 runs: from 21 s (4 atoms, 4,050 k-points) to 1.9 min (16 atoms, 225 k-points, cell with vacuum) on 4 vCPUs, summing to 5.6 min.", "Together these used 4.8 vCPU-hours.", "These runs were for 4 cuts of its faces together."]}}